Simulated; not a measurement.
{"formula": "NiSn", "space_group": "Pbam", "property": "plasma frequency and Fermi velocity", "method": {"name": "r²SCAN", "program": "The DFT code and BoltzTraP2 26.3.1", "known_error": "In our tests on 28 metals, its plasma frequencies missed the measured ones by 13% in the median and were mostly too high, most of all in the magnets Fe and FeSn, at 1.7 and 2.6 times the measured."}, "notes": ["BoltzTraP2 interpolated the bands from 1365 irreducible k-points. The sums over the Fermi surface are at 300 K, without spin–orbit coupling. The plasma frequency is Drude's, unscreened. All electrons are taken to have one mean free path λ, which isn't calculated. Correlations that make electrons heavier are left out.", "The remaining notes are on the crystal's structure and ground state.", "A real form can lie above another if it is made at high pressure or temperature. DFT can also misrank two forms, as r²SCAN puts rutile above anatase, and hcp Co above bcc."], "structure": {"cell": {"a": 5.18, "b": 24.712, "c": 4.089}, "sites": [["Ni", "2a", 0, 0, 0], ["Ni", "2c", 0, 0.5, 0], ["Ni", "4g", 0.2249, 0.1056, 0], ["Ni", "4h", 0.0059, 0.3569, 0.5], ["Ni", "4h", 0.2262, 0.2547, 0.5], ["Sn", "4g", 0.0405, 0.711, 0], ["Sn", "4g", 0.228, 0.4097, 0], ["Sn", "4h", 0.0086, 0.1604, 0.5], ["Sn", "4h", 0.2423, 0.5387, 0.5]], "relaxed_in": "r²SCAN", "starting_structure": "a measured one from the Crystallography Open Database"}, "values": {"plasma_frequency_eV": 4.27, "rms_fermi_velocity_1e5_m_per_s": 5.93, "resistivity_times_mean_free_path_1e-16_ohm_m2": 17.1, "lowest_plasma_frequency_eV": 2.67, "highest_plasma_frequency_eV": 5.96, "resistivity_times_mean_free_path_along_best_axis_1e-16_ohm_m2": 9.27, "resistivity_times_mean_free_path_along_worst_axis_1e-16_ohm_m2": 41.6}, "ground_state": {"method": "r²SCAN", "program": "dft", "energy_above_hull_meV_per_atom": 18, "magnetic_order": "none"}, "notes_on_the_results": {"notes": ["The plasma frequency is 5.96 eV along c, 3.46 along a and 2.67 along b, with a root mean square of 4.27. On their own k-mesh, these sums have 0.32 states per eV and atom at the Fermi level.", "The resistivity times λ is 9.27 × 10⁻¹⁶ Ω m² along c, 22.9 along a and 41.6 along b, with a harmonic mean of 17.1.", "The remaining notes are on the crystal's structure and ground state.", "The crystal lies 18 meV per atom above another structure of this formula, in space group P6_3/mmc."]}, "run_times": {"this_property": ["r²SCAN single point with band energies, 13 runs (32 atoms, 80 k-points): from 37 s (bands at 48 k-points) to 2.8 min (bands at 320 k-points) on 16 vCPUs (AMD EPYC), summing to 26 min.", "BoltzTraP2, band interpolation and Boltzmann transport, 5 runs (32 atoms, 20 bands): from 5 s (48 irreducible k-points) to 13 s (1,365 irreducible k-points) on 4 vCPUs, summing to 36 s.", "Together these used 7.1 vCPU-hours."]}}